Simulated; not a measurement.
{"material": "amorphous Si₇₃H₁₈O₉ at 2.255 g/cm³", "family": "covalent amorphous films", "design": {"base": "Si", "second": "H", "second_percent": 18, "third": "O", "third_percent": 9, "fourth": null, "fourth_percent": 0, "packing": 99}, "nominal_atomic_percent": {"H": 18.0, "O": 9.0, "Si": 73.0}, "method": "One cell of this glass, which learned potentials quenched from the melt and DFT then relaxed. One cell's values scatter about the glass's. Springs hindered gas molecules from forming while it was hot, and O from bonding to C or H. The density is an input. So fast a quench leaves far more dangling bonds than a real film has, and the composition may really crystallise or unmix. VASP then calculated the cells in r²SCAN+rVV10 at one k-point, without spin. A cell counts as relaxed if no force is over 0.15 eV/Å. A learned potential proposes how the ions follow a strain or a field, and directions in which it slides are pinned. That can leave one cell's modulus a fifth too high. The moduli are Voigt's averages, an upper bound. Neighbours are counted within 0.4 Å of the sum of their covalent radii but not across four-membered rings, and their means are over the atoms other than hydrogen. The mean bond length averages each kind of bond's median, and leaves out bonds to hydrogen. The formation energy is from the elements' crystals and molecules, whose runs had their own cutoff and k-meshes, with no correction. The electrons' responses are plain r²SCAN's. The spectrum is of independent electrons on a finer mesh, with the empty bands raised by HSE06's shift. The index is at 633 nm, from ε∞ in a finite field, with that spectrum's dispersion. A defect's absorption can pull a cell's index below √ε∞.", "check_against_measurements": {"summary": "Against measurements on deposited films, at their measured densities, this method's mean error, and its root-mean-square error in a change, were: Young's modulus 15% high and 31% (9 cases, and 4 with no value); index 31% high and 76% (10 cases, and 7 with no value); dielectric constant κ 4% low and 23% (13 cases, and 1 with no value). Over amorphous materials of all sorts, they were 1% high and 2% for 50 bond lengths, and 1% high and 13% for 53 coordination numbers. The index did no better than predicting no change. No formation energy or thermal conductivity was compared.", "properties": {"Young's modulus": {"bar": "missed, with an error in a change of 31%, against a bar of 22% and 143% for predicting no change", "least_change_taken_as_resolved": "37%"}, "dielectric constant κ": {"bar": "missed, with an error in a change of 23%, against a bar of 15% and 40% for predicting no change", "least_change_taken_as_resolved": "27%"}, "mean bond length": {"bar": "missed, with an error in a change of 2.7% among films, against a bar of 2% and 22% for predicting no change", "least_change_taken_as_resolved": "4%"}, "mean coordination number": {"bar": "missed, with an error in a change of 13% (15% among films), against a bar of 10% and 69% for predicting no change", "least_change_taken_as_resolved": "17%"}}, "failed": {"refractive index": "an error in a change of 76%, against a bar of 3.5% and 18% for predicting no change"}}, "atoms_in_the_cell": {"H": 20, "O": 10, "Si": 81}, "density_g_per_cm3": 2.255, "youngs_modulus_gpa": 90.542, "mean_coordination": 3.78, "mean_bond_length_angstrom": 2.261, "formation_energy_ev_per_atom": -0.145, "pressure_gpa": 2.198, "bulk_modulus_gpa": 62.03, "shear_modulus_gpa": 36.023, "hse06_gap_between_levels_at_gamma_ev": 0.148, "failures": ["It gave no response to a field. Its gap in r²SCAN is under 0.25 eV, which is too narrow for a finite field."], "structure_from_the_learned_potential": {"cubic_cell_side_angstrom": 12.182, "positions_angstrom": {"H": [[1.525, 6.081, 4.386], [11.107, 1.989, 6.814], [2.925, 9.722, 3.219], [10.346, 4.091, 1.278], [2.331, 11.712, 4.06], [8.121, 1.23, 5.163], [2.809, 10.111, 5.572], [11.66, 5.049, 4.941], [10.004, 3.798, 4.625], [8.893, 0.695, 1.217], [3.727, 6.55, 4.228], [11.394, 2.869, 3.83], [0.499, 4.524, 2.635], [1.026, 10.57, 1.597], [1.228, 10.964, 5.716], [1.745, 10.225, 7.219], [1.951, 7.653, 3.332], [8.125, 10.115, 4.199], [9.246, 1.422, 3.47], [6.845, 2.286, 6.881]], "O": [[11.759, 7.627, 3.529], [10.112, 11.074, 3.048], [9.492, 8.531, 2.623], [12.177, 0.304, 2.398], [11.5, 0.146, 4.977], [10.766, 6.609, 1.279], [9.64, 6.108, 3.665], [0.288, 10.17, 3.775], [10.378, 9.317, 4.977], [0.561, 8.455, 5.879]], "Si": [[1.107, 7.331, 9.007], [11.543, 4.143, 8.992], [4.705, 6.942, 7.088], [2.958, 10.115, 11.72], [1.167, 1.474, 2.213], [11.7, 11.256, 8.304], [0.749, 2.184, 0.039], [10.088, 2.575, 9.903], [6.467, 9.533, 10.716], [6.04, 6.113, 2.381], [2.855, 10.195, 8.178], [0.366, 12.016, 6.24], [4.762, 11.299, 7.609], [10.407, 7.172, 2.74], [8.517, 6.218, 11.081], [4.719, 7.933, 1.632], [6.406, 3.27, 9.818], [7.494, 10.414, 0.471], [4.169, 4.7, 2.589], [9.402, 4.729, 7.602], [5.275, 4.74, 6.409], [6.236, 11.479, 9.381], [10.976, 0.966, 11.406], [9.547, 10.835, 8.95], [1.075, 2.555, 8.695], [0.131, 5.77, 10.492], [7.39, 5.25, 0.684], [5.67, 10.942, 4.287], [8.507, 1.709, 2.221], [6.024, 1.14, 10.748], [8.959, 4.611, 3.948], [3.71, 9.724, 4.475], [4.783, 3.226, 8.109], [11.589, 11.547, 3.552], [5.589, 4.417, 11.675], [4.716, 2.998, 1.152], [6.083, 0.08, 0.696], [0.217, 7.11, 6.86], [2.621, 5.652, 1.046], [8.047, 7.161, 5.816], [7.741, 7.927, 9.653], [9.791, 8.513, 8.753], [0.579, 3.285, 3.45], [3.071, 0.395, 3.092], [2.971, 3.431, 9.658], [1.846, 1.593, 6.73], [9.432, 9.753, 3.707], [7.592, 4.904, 5.889], [6.202, 1.64, 2.414], [8.507, 4.286, 9.732], [8.025, 1.411, 6.63], [0.437, 0.567, 9.808], [4.341, 8.453, 10.746], [11.304, 9.234, 11.656], [6.358, 9.494, 2.44], [1.649, 4.304, 11.548], [3.32, 7.976, 8.693], [3.754, 1.319, 10.262], [2.445, 11.59, 9.999], [8.938, 3.876, 1.728], [4.848, 1.301, 4.367], [11.911, 8.868, 4.569], [4.21, 1.236, 6.817], [1.929, 3.397, 5.315], [6.43, 10.177, 6.436], [7.805, 11.568, 7.682], [9.881, 2.412, 7.553], [0.824, 5.384, 5.491], [4.541, 7.617, 4.881], [6.719, 7.662, 3.944], [10.661, 6.958, 11.822], [4.12, 3.673, 4.654], [4.387, 6.462, 11.917], [1.127, 9.403, 0.714], [2.323, 7.772, 1.915], [3.084, 1.461, 0.275], [11.945, 9.171, 9.434], [10.058, 6.986, 7.018], [3.883, 11.596, 1.096], [9.673, 11.003, 11.456], [6.707, 8.017, 7.487]]}}, "structure_relaxed_by_dft": {"cubic_cell_side_angstrom": 12.182, "positions_angstrom": {"H": [[1.348, 6.016, 4.324], [11.097, 1.889, 6.875], [2.884, 9.712, 3.207], [10.35, 4.069, 1.23], [2.295, 11.689, 4.014], [7.905, 1.452, 5.208], [2.783, 10.105, 5.578], [11.588, 4.922, 5.207], [9.993, 3.77, 4.628], [8.916, 0.659, 1.245], [3.706, 6.473, 4.261], [11.396, 2.654, 4.343], [0.101, 4.397, 2.863], [1.087, 10.648, 1.592], [1.277, 10.986, 5.615], [1.746, 10.353, 7.182], [1.974, 7.649, 3.351], [8.086, 10.038, 4.237], [9.185, 1.398, 3.52], [6.863, 2.395, 7.141]], "O": [[11.777, 7.621, 3.497], [10.04, 11.054, 3.063], [9.49, 8.499, 2.618], [12.088, 0.298, 2.368], [11.475, 0.111, 4.966], [10.779, 6.595, 1.25], [9.69, 6.079, 3.646], [0.254, 10.171, 3.713], [10.396, 9.289, 4.971], [0.621, 8.479, 5.827]], "Si": [[1.158, 7.344, 9.006], [11.544, 4.138, 8.976], [4.74, 6.957, 7.078], [2.962, 10.109, 11.709], [1.059, 1.507, 2.304], [11.769, 11.192, 8.252], [0.834, 2.216, 0.118], [10.103, 2.569, 9.933], [6.487, 9.541, 10.701], [6.037, 6.089, 2.375], [2.863, 10.219, 8.128], [0.391, 12.002, 6.184], [4.787, 11.307, 7.605], [10.427, 7.155, 2.717], [8.527, 6.231, 11.072], [4.728, 7.921, 1.607], [6.422, 3.299, 9.808], [7.509, 10.438, 0.452], [4.137, 4.675, 2.533], [9.453, 4.789, 7.605], [5.344, 4.741, 6.404], [6.299, 11.479, 9.353], [11.087, 0.969, 11.373], [9.596, 10.906, 8.922], [1.077, 2.546, 8.67], [0.141, 5.794, 10.457], [7.41, 5.252, 0.684], [5.617, 10.9, 4.27], [8.498, 1.679, 2.234], [6.087, 1.147, 10.719], [8.981, 4.598, 3.928], [3.653, 9.679, 4.471], [4.783, 3.254, 8.113], [11.524, 11.532, 3.525], [5.605, 4.426, 11.668], [4.703, 2.977, 1.086], [6.061, 0.075, 0.673], [0.262, 7.173, 6.845], [2.6, 5.68, 0.992], [8.091, 7.193, 5.781], [7.761, 7.944, 9.642], [9.801, 8.574, 8.762], [0.415, 3.186, 3.669], [3.01, 0.401, 3.06], [2.961, 3.418, 9.654], [1.855, 1.606, 6.706], [9.399, 9.707, 3.723], [7.636, 4.929, 5.875], [6.183, 1.656, 2.379], [8.545, 4.295, 9.727], [7.967, 1.508, 6.69], [0.475, 0.52, 9.738], [4.357, 8.463, 10.729], [11.336, 9.258, 11.665], [6.368, 9.488, 2.415], [1.63, 4.33, 11.538], [3.353, 8.014, 8.659], [3.847, 1.3, 10.107], [2.496, 11.586, 9.98], [8.952, 3.838, 1.705], [4.842, 1.227, 4.32], [11.927, 8.866, 4.533], [4.214, 1.257, 6.858], [1.996, 3.445, 5.329], [6.458, 10.206, 6.418], [7.857, 11.605, 7.638], [9.891, 2.429, 7.582], [0.794, 5.368, 5.542], [4.502, 7.586, 4.862], [6.693, 7.637, 3.935], [10.678, 6.981, 11.808], [4.173, 3.683, 4.615], [4.389, 6.465, 11.882], [1.139, 9.438, 0.75], [2.327, 7.782, 1.926], [3.104, 1.462, 0.103], [11.985, 9.155, 9.451], [10.09, 7.064, 7.008], [3.843, 11.639, 1.059], [9.737, 11.052, 11.451], [6.748, 8.022, 7.462]]}}, "run_times": ["melt and quenches on learned NEPs in LAMMPS, and an anneal on PET-MAD-S 1.6, 6 runs (111 to 112 atoms): 6,945 to 14,576 s each on 4 vCPUs (AMD EPYC).", "r²SCAN+rVV10 relaxation in VASP, 6 runs (111 to 112 atoms): 700 to 1,402 s each on 16 vCPUs (AMD EPYC, Intel Xeon).", "r²SCAN response to a field in VASP, 2 runs (111 to 112 atoms): 2,200 to 2,841 s each on 16 vCPUs (AMD EPYC).", "r²SCAN+rVV10 force constants in VASP, 2 runs (111 to 112 atoms): 754 to 1,634 s each on 16 vCPUs (AMD EPYC).", "r²SCAN+rVV10 elastic constants in VASP, 6 runs (111 to 112 atoms): 1,068 to 1,833 s each on 16 vCPUs (AMD EPYC, Intel Xeon).", "HSE06 levels in VASP, 4 runs (111 to 112 atoms): 145 to 1,057 s each on 16 vCPUs (AMD EPYC, Intel Xeon).", "r²SCAN optical spectrum in VASP, 4 runs (111 to 112 atoms): 513 to 1,178 s each on 16 vCPUs (AMD EPYC, Intel Xeon).", "r²SCAN response to a field in VASP, with no result, 2 runs: 94 to 95 s each on 16 vCPUs (AMD EPYC)."]}